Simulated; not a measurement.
{"formula": "HfZr2Pd4Sb4", "space_group": "I-42m", "property": "Seebeck coefficient against doping and temperature", "of": {"carriers": "holes"}, "method": {"name": "Boltzmann equation at a constant relaxation time, on r²SCAN's bands with spin–orbit coupling", "program": "The DFT code and BoltzTraP2 26.3.1", "known_error": "In our tests on 18 doped crystals with gaps under 1 eV in r²SCAN, it missed 76 measured coefficients by 24 μV/K in the median, and nine in ten by under 100."}, "notes": ["BoltzTraP2 interpolated the bands from 188 k-points that symmetry leaves distinct, and misses further points near the edges by about 1 meV.", "In an intermetallic compound of a transition metal, HSE06 can make the gap far too wide.", "Each mass is that of one parabolic band with as many holes and the same conductivity or Seebeck coefficient. Those are of the holes alone, and count the undoped crystal's own among them.", "The values without an axis are for grains of all orientations side by side.", "While one sign of carrier conducts, the coefficient depends on how the relaxation time changes with energy, and not on its length. The second set of values has scattering in proportion to the density of states, which in doped crystals missed measurements by more, nearly always falling short, and sometimes had the wrong sign.", "The highest power factor is sought among the dopings of 10¹⁷ to 10²¹ per cm³ that give the coefficient the carriers' own sign, and leave the Fermi level within 0.5 eV of the gap.", "Doping only moves the Fermi level in the static crystal's bands, which is crude at 10²¹ per cm³. Phonon drag and polarons are left out, and whether the crystal can be so doped or so heated isn't calculated."], "caution": "Some of these results are doubtful; see the notes after them.", "values": {"net_doping_per_cm3": [1e+18, 1e+19, 1e+20, 1e+21], "seebeck_coefficient_microvolt_per_K": {"300 K": [555, 363, 200, 69], "600 K": [648, 484, 292, 120], "900 K": [38, 429, 339, 154]}, "seebeck_coefficient_with_scattering_by_density_of_states_microvolt_per_K": {"300 K": [418, 229, 91, 35], "600 K": [449, 371, 193, 66], "900 K": [-212, 206, 254, 97]}, "seebeck_coefficient_by_axis_microvolt_per_K": {"a": {"300 K": [568, 375, 208, 66], "600 K": [654, 486, 292, 115], "900 K": [100, 443, 336, 148]}, "c": {"300 K": [525, 334, 177, 78], "600 K": [631, 478, 291, 134], "900 K": [-92, 390, 349, 171]}}, "conductivity_over_relaxation_time_1e18_per_ohm_m_s": {"300 K": [0.039, 0.38, 3.7, 33], "600 K": [0.035, 0.34, 3.3, 29], "900 K": [0.19, 0.34, 2.9, 26]}, "conductivity_over_relaxation_time_by_axis_1e18_per_ohm_m_s": {"a": {"300 K": [0.041, 0.41, 4.1, 37], "600 K": [0.039, 0.38, 3.8, 33], "900 K": [0.19, 0.37, 3.2, 28]}, "c": {"300 K": [0.035, 0.34, 2.9, 23], "600 K": [0.027, 0.26, 2.5, 22], "900 K": [0.18, 0.27, 2.2, 20]}}, "undoped_seebeck_coefficient_microvolt_per_K": {"600 K": -56, "900 K": -56}, "undoped_seebeck_coefficient_with_scattering_by_density_of_states_microvolt_per_K": {"600 K": -414, "900 K": -256}, "undoped_seebeck_coefficient_by_axis_microvolt_per_K": {"a": {"600 K": 7, "900 K": 6}, "c": {"600 K": -200, "900 K": -182}}, "undoped_conductivity_over_relaxation_time_1e18_per_ohm_m_s": {"600 K": 0.0099, "900 K": 0.19}, "undoped_conductivity_over_relaxation_time_by_axis_1e18_per_ohm_m_s": {"a": {"600 K": 0.01, "900 K": 0.19}, "c": {"600 K": 0.009, "900 K": 0.19}}, "undoped_carriers_of_each_sign_per_cm3": {"600 K": 1.3e+17, "900 K": 2.8e+18}, "fermi_level_below_the_valence_band_top_eV": {"300 K": [-0.08, -0.02, 0.05, 0.18], "600 K": [-0.25, -0.13, -0.01, 0.16], "900 K": [-0.35, -0.26, -0.09, 0.13]}, "conductivity_mass_in_electron_masses": {"300 K": [0.73, 0.73, 0.76, 0.87], "600 K": [0.83, 0.83, 0.85, 0.96], "900 K": [0.97, 0.97, 0.98, 1.1]}, "seebeck_mass_in_electron_masses": {"300 K": [1.6, 1.7, 2.1, 2.4], "600 K": [2.2, 2.2, 2.2, 2.2], "900 K": [2.2, 2.2, 2.2, 2.1]}, "highest_power_factor_over_relaxation_time_1e10_W_per_m_K2_s": {"300 K": 19, "600 K": 45, "900 K": 61}, "doping_at_that_power_factor_per_cm3": {"300 K": 4e+20, "600 K": 6e+20, "900 K": 8e+20}, "seebeck_coefficient_at_that_power_factor_microvolt_per_K": {"300 K": 124, "600 K": 154, "900 K": 172}, "gap_of_these_bands_eV": 0.65}, "structure": {"cell": {"a": 6.337, "c": 12.507}, "sites": [["Hf", "2a", 0, 0, 0], ["Zr", "4d", 0, 0.5, 0.25], ["Pd", "8i", 0.2389, 0.2389, 0.128], ["Sb", "4c", 0, 0.5, 0], ["Sb", "4e", 0, 0, 0.2605]], "relaxed_in": "r²SCAN", "starting_structure": "a calculated one from the Open Quantum Materials Database"}, "ground_state": {"method": "r²SCAN", "program": "dft", "energy_above_hull_meV_per_atom": 0, "magnetic_order": "none"}, "notes_on_the_results": {"notes": ["The undoped crystal's own electrons and holes change the coefficient by 10 μV/K or more up to 10¹⁸ per cm³ at 600 K and up to 10¹⁹ at 900 K, and the second set's often at heavier doping and lower temperature too. Those values hang on the gap, and on giving electrons and holes the same relaxation time. HSE06 gives these bands a gap of 0.77 eV.", "The bands have a gap of 0.65 eV, against a gap of 0.68 eV without spin–orbit coupling.", "Within 0.3 eV of their top, the valence bands have maxima at Γ (one valley), at Γ (one valley, 0.04 eV lower), at the zone-boundary point k = (0.5, 0.5, 0) (one valley, 0.07 eV lower) and at Γ (one valley, 0.18 eV lower). Here k is in the reciprocal axes of the conventional cell. Valleys with a barrier of under 15 meV between them count as one.", "The undoped values hang on the gap, and the coefficient above all on the assumption that electrons and holes have the same relaxation time. At 300 K the gap is too wide for the sums to give them.", "The remaining notes are on the crystal's structure and ground state.", "Without spin–orbit coupling, a narrow gap in r²SCAN of a compound of Sb, Te, Hg or Tl can be too wide as well as too narrow."]}, "run_times": {"this_property": ["r²SCAN+SOC single point with band energies, 3 runs (11 atoms, 75 k-points): from 25 s (bands at 20 k-points) to 78 s (bands at 107 k-points) on 16 vCPUs (AMD EPYC), summing to 2.9 min.", "BoltzTraP2, band interpolation and Boltzmann transport (11 atoms, 22 bands, 188 irreducible k-points): 8 s on 4 vCPUs (AMD EPYC).", "BoltzTraP2, band interpolation and search for valleys (11 atoms, 22 bands, 188 irreducible k-points): 2 s on 4 vCPUs (AMD EPYC).", "Together these used 48 vCPU-minutes."]}}